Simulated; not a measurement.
{"formula": "K2Li4SbAs", "space_group": "Pmm2", "property": "Bader charges", "method": {"name": "r²SCAN, with Bader's analysis of the density", "program": "our DFT code", "known_error": "In our tests on over 100 crystals, our DFT code's and VASP's mean charges of an element differed by 0.01 e in the median, and by about 0.3 e at most, in perchlorates, where our DFT code's match a calculation with all the electrons."}, "notes": ["A Bader charge is not an oxidation state: in a salt it's usually smaller, and in an alloy it also counts how the atoms share the space.", "Our own script averages the atoms' charges, and gives any maximum of the density on a bond between two like atoms of a non-metal or metalloid to those atoms.", "The values leave out spin–orbit coupling."], "caution": "The crystal's structure or ground state is in some doubt; see the notes after the results.", "values": {"mean_charges_e": {"K": 0.74, "Li": 0.85, "Sb": -2.44, "As": -2.46}, "mean_basin_volumes_Å3": {"K": 25.5, "Li": 4.3, "Sb": 71.8, "As": 63.5}}, "structure": {"cell": {"a": 4.606, "b": 6.882, "c": 6.422}, "sites": [["K", "1a", 0, 0, 0], ["K", "1d", 0.5, 0.5, 0.2056], ["Li", "2g", 0, 0.1866, 0.4901], ["Li", "2h", 0.5, 0.2915, 0.6853], ["Sb", "1b", 0, 0.5, 0.7661], ["As", "1c", 0.5, 0, 0.4295]], "relaxed_in": "r²SCAN", "starting_structure": "a calculated one from the Open Quantum Materials Database"}, "ground_state": {"method": "r²SCAN", "program": "our DFT code", "energy_above_hull_meV_per_atom": 24, "magnetic_order": "none"}, "notes_on_the_results": {"notes": ["The remaining notes are on the crystal's structure and ground state.", "Without spin–orbit coupling, a narrow gap in r²SCAN of a compound of Sb, Te, Hg or Tl can be too wide as well as too narrow."]}, "run_times": {"this_property": ["Our DFT code, r²SCAN single point with Bader charges (8 atoms, 200 k-points): 18 s on 4 vCPUs (Intel Xeon)."]}}